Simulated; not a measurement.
{"material": "amorphous Ti₄₅Ge₃₂Nb₂₃ oxide", "family": "optical oxide films and glasses", "design": {"base": "Ti", "second": "Ge", "second_percent": 32, "third": "Nb", "third_percent": 23, "fourth": null, "fourth_percent": 0}, "nominal_atomic_percent": {"Ge": 10.27, "Nb": 7.38, "O": 67.9, "Ti": 14.45}, "method": "One cell of this glass, which learned potentials quenched from the melt and DFT then relaxed. One cell's values scatter about the glass's. Springs kept the hot anions from pairing. So fast a quench leaves more disorder than a real glass has, and the composition may really crystallise or unmix. VASP then calculated the cells in r²SCAN+rVV10 at one k-point, without spin. A cell counts as relaxed if no force is over 0.15 eV/Å. A learned potential proposes how the ions follow a strain or a field, and directions in which it slides are pinned. That can leave one cell's modulus a fifth too high. The moduli are Voigt's averages, an upper bound. Neighbours are counted within 1.32 times the cation's usual distance to its three nearest anions, and their means are over the cations. The mean bond length averages each kind of bond's median. The formation energy is from the elements' crystals and molecules, whose runs had their own cutoff and k-meshes, with no correction. The electrons' responses are plain r²SCAN's. The spectrum is of independent electrons on a finer mesh, with the empty bands raised by HSE06's shift. Tauc's line is fitted where α is 30,000 to 200,000 per cm, and no gap is given where it ends well below the cells' lowest transitions. The index is at 633 nm, from ε∞ in a finite field, with that spectrum's dispersion.", "check_against_measurements": {"summary": "Against measurements on dense films and bulk glasses of oxides and oxynitrides, this method's mean error, and its root-mean-square error in a change, were: density 1% low and 5% (45 cases); Young's modulus 18% low and 21% (29 cases); index 1% high and 3% (34 cases); dielectric constant κ 3% low and 37% (76 cases); Tauc gap 13% low and 23% (31 cases, and 1 with no value). Over amorphous materials of all sorts, they were 1% high and 2% for 50 bond lengths, and 1% high and 13% for 53 coordination numbers. No formation energy or thermal conductivity was compared.", "properties": {"density": {"bar": "met", "least_change_taken_as_resolved": "12%"}, "Young's modulus": {"bar": "missed, with an error in a change of 21% (23% among films), against a bar of 11% and 64% for predicting no change", "least_change_taken_as_resolved": "26%"}, "refractive index": {"bar": "missed, with an error in a change of 4.1% among films, against a bar of 3.5% and 19% for predicting no change", "least_change_taken_as_resolved": "7%"}, "dielectric constant κ": {"bar": "missed, with an error in a change of 37% (45% among films), against a bar of 15% and 90% for predicting no change", "least_change_taken_as_resolved": "57%"}, "Tauc gap": {"bar": "missed, with an error in a change of 23%, against a bar of 9% and 39% for predicting no change", "least_change_taken_as_resolved": "26%"}, "mean bond length": {"bar": "missed, with an error in a change of 2.7% among films, against a bar of 2% and 22% for predicting no change", "least_change_taken_as_resolved": "4%"}, "mean coordination number": {"bar": "missed, with an error in a change of 13% (15% among films), against a bar of 10% and 69% for predicting no change", "least_change_taken_as_resolved": "17%"}}}, "atoms_in_the_cell": {"Ge": 10, "Nb": 8, "O": 68, "Ti": 14}, "density_g_per_cm3": 4.404, "youngs_modulus_gpa": 94.124, "mean_coordination": 5.375, "mean_bond_length_angstrom": 1.91, "formation_energy_ev_per_atom": -2.691, "bulk_modulus_gpa": 85.113, "shear_modulus_gpa": 35.77, "failures": [], "structure_from_the_learned_potential": {"cubic_cell_side_angstrom": 10.69, "positions_angstrom": {"Ge": [[7.815, 5.1, 7.101], [1.855, 0.875, 1.207], [10.422, 3.076, 0.029], [2.41, 5.597, 2.53], [0.538, 2.458, 4.945], [7.189, 0.132, 6.254], [3.968, 7.222, 7.256], [8.414, 9.231, 8.891], [9.988, 10.086, 4.497], [7.912, 7.963, 5.772]], "Nb": [[4.523, 8.48, 1.472], [7.077, 2.83, 1.092], [7.407, 6.857, 2.064], [2.362, 10.469, 3.873], [7.277, 10.188, 2.525], [5.224, 5.204, 4.691], [1.938, 5.222, 5.758], [4.281, 3.636, 0.213]], "O": [[9.001, 10.636, 3.166], [9.048, 7.744, 9.402], [4.29, 5.552, 6.38], [6.149, 4.458, 0.469], [6.948, 0.957, 7.807], [8.73, 3.596, 6.847], [6.894, 5.137, 8.544], [8.0, 8.636, 1.645], [4.45, 0.022, 8.654], [2.232, 6.706, 7.216], [8.664, 2.891, 0.115], [1.023, 9.564, 10.172], [10.635, 4.717, 0.441], [1.833, 4.165, 7.507], [8.709, 6.386, 3.32], [3.058, 4.358, 1.487], [6.959, 4.666, 5.538], [2.265, 10.137, 5.85], [3.754, 9.226, 3.356], [1.943, 3.454, 4.786], [5.956, 5.829, 3.091], [7.228, 9.621, 4.818], [2.744, 7.186, 1.881], [0.796, 6.973, 10.359], [3.014, 2.911, 9.744], [9.362, 8.323, 4.798], [7.353, 0.893, 1.318], [5.779, 2.198, 10.176], [0.015, 7.873, 2.064], [5.218, 7.271, 8.461], [2.827, 1.389, 2.64], [9.496, 10.65, 8.769], [3.035, 8.902, 7.77], [1.799, 0.527, 8.16], [7.488, 3.248, 2.875], [0.262, 9.063, 7.176], [0.826, 9.139, 4.317], [7.059, 9.795, 9.789], [6.279, 7.358, 5.36], [8.234, 6.09, 0.616], [5.704, 7.175, 0.663], [7.273, 1.64, 5.269], [0.759, 5.486, 3.055], [9.394, 0.169, 5.994], [5.352, 10.258, 6.147], [5.265, 9.997, 0.995], [3.272, 5.545, 4.096], [5.025, 2.585, 1.791], [0.266, 2.712, 9.074], [3.617, 2.02, 7.136], [0.463, 1.896, 1.102], [9.787, 5.188, 8.647], [8.581, 6.595, 6.66], [0.619, 0.871, 4.187], [5.746, 0.439, 3.407], [7.753, 9.148, 7.17], [2.987, 0.622, 10.645], [0.415, 2.09, 6.695], [0.111, 4.886, 5.969], [4.243, 5.195, 9.767], [3.61, 0.949, 4.825], [6.027, 8.421, 2.969], [1.18, 6.93, 5.085], [1.569, 10.021, 2.01], [4.982, 3.403, 4.391], [3.91, 8.033, 5.626], [9.712, 3.033, 4.332], [3.257, 8.579, 10.676]], "Ti": [[7.977, 3.142, 4.726], [10.478, 3.935, 7.569], [6.03, 0.567, 9.323], [3.705, 0.218, 6.849], [5.8, 6.042, 9.727], [10.501, 7.028, 3.577], [4.601, 1.833, 3.436], [5.272, 8.915, 4.711], [1.363, 8.236, 0.768], [10.681, 0.174, 7.483], [2.222, 2.472, 8.172], [9.849, 6.195, 10.19], [1.64, 8.377, 6.277], [2.639, 9.909, 9.458]]}}, "structure_relaxed_by_dft": {"cubic_cell_side_angstrom": 10.677, "positions_angstrom": {"Ge": [[7.803, 5.078, 7.1], [1.871, 0.875, 1.183], [10.414, 3.079, 0.032], [2.402, 5.578, 2.538], [0.529, 2.456, 4.93], [7.218, 0.131, 6.236], [3.988, 7.216, 7.26], [8.391, 9.226, 8.887], [9.978, 10.077, 4.477], [7.913, 7.937, 5.767]], "Nb": [[4.495, 8.456, 1.495], [7.065, 2.832, 1.089], [7.385, 6.835, 2.06], [2.363, 10.454, 3.859], [7.256, 10.166, 2.508], [5.215, 5.212, 4.704], [1.883, 5.21, 5.744], [4.275, 3.631, 0.199]], "O": [[8.982, 10.628, 3.146], [9.031, 7.738, 9.399], [4.36, 5.564, 6.411], [6.135, 4.458, 0.477], [6.968, 0.964, 7.795], [8.712, 3.563, 6.857], [6.882, 5.11, 8.549], [7.985, 8.611, 1.636], [4.461, 0.026, 8.621], [2.248, 6.687, 7.191], [8.658, 2.885, 0.116], [1.04, 9.582, 10.163], [10.634, 4.725, 0.456], [1.813, 4.17, 7.482], [8.689, 6.369, 3.333], [3.064, 4.345, 1.503], [6.967, 4.662, 5.525], [2.262, 10.134, 5.84], [3.748, 9.197, 3.377], [1.947, 3.448, 4.77], [5.947, 5.824, 3.09], [7.226, 9.589, 4.801], [2.727, 7.172, 1.879], [0.801, 6.977, 10.319], [2.978, 2.936, 9.726], [9.364, 8.312, 4.797], [7.305, 0.894, 1.297], [5.75, 2.223, 10.142], [0.003, 7.833, 2.043], [5.239, 7.29, 8.475], [2.823, 1.38, 2.637], [9.49, 10.641, 8.775], [3.038, 8.881, 7.769], [1.81, 0.538, 8.146], [7.466, 3.259, 2.869], [0.268, 9.062, 7.176], [0.835, 9.127, 4.297], [7.03, 9.791, 9.787], [6.272, 7.337, 5.36], [8.213, 6.062, 0.603], [5.697, 7.162, 0.68], [7.257, 1.637, 5.243], [0.758, 5.46, 3.095], [9.365, 0.165, 5.991], [5.362, 10.259, 6.129], [5.235, 9.975, 1.018], [3.267, 5.555, 4.115], [5.022, 2.575, 1.784], [0.255, 2.708, 9.056], [3.624, 2.043, 7.123], [0.48, 1.905, 1.103], [9.764, 5.177, 8.643], [8.579, 6.573, 6.661], [0.609, 0.863, 4.175], [5.724, 0.412, 3.407], [7.74, 9.129, 7.165], [3.029, 0.635, 10.62], [0.421, 2.08, 6.683], [0.072, 4.855, 5.936], [4.235, 5.206, 9.762], [3.598, 0.967, 4.815], [6.019, 8.399, 2.965], [1.143, 6.928, 5.105], [1.582, 10.004, 1.995], [4.991, 3.4, 4.4], [3.911, 8.035, 5.627], [9.691, 3.025, 4.31], [3.252, 8.559, 10.657]], "Ti": [[7.954, 3.145, 4.699], [10.442, 3.917, 7.569], [6.034, 0.591, 9.294], [3.714, 0.243, 6.821], [5.807, 6.044, 9.731], [10.467, 7.01, 3.572], [4.608, 1.839, 3.434], [5.279, 8.9, 4.709], [1.354, 8.231, 0.758], [10.668, 0.182, 7.482], [2.216, 2.474, 8.15], [9.839, 6.189, 10.183], [1.642, 8.364, 6.275], [2.667, 9.893, 9.441]]}}, "run_times": ["melt and quench on the learned potential PET-MAD-S 1.6 (with VASP's single points, to correct its pressure), 6 runs (99 to 103 atoms): 8,235 to 9,207 s each on 4 vCPUs (AMD EPYC).", "r²SCAN+rVV10 relaxation in VASP, 6 runs (99 to 103 atoms): 920 to 2,580 s each on 16 vCPUs (AMD EPYC).", "r²SCAN response to a field in VASP, 4 runs (99 to 103 atoms): 2,507 to 3,338 s each on 16 vCPUs (AMD EPYC).", "r²SCAN+rVV10 force constants in VASP, 4 runs (99 to 103 atoms): 1,144 to 1,951 s each on 16 vCPUs (AMD EPYC, Intel Xeon).", "r²SCAN+rVV10 elastic constants in VASP, 6 runs (99 to 103 atoms): 2,133 to 2,699 s each on 16 vCPUs (AMD EPYC, Intel Xeon).", "HSE06 levels in VASP, 4 runs (99 to 103 atoms): 260 to 762 s each on 16 vCPUs (AMD EPYC, Intel Xeon).", "r²SCAN optical spectrum in VASP, 4 runs (99 to 103 atoms): 501 to 1,717 s each on 16 vCPUs (AMD EPYC)."]}